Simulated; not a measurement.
{"formula": "Ag2NiTi2S6", "space_group": "P-31m", "property": "refractive index and optical absorption", "method": {"name": "r²SCAN by independent particles, moved to HSE06's gap, without excitons, local fields, phonons or spin–orbit coupling", "program": "dft", "known_error": "We have no test on magnets, and in our tests on 54 other crystals with direct gaps over 1.2 eV, it missed the refractive index measured below the gap by 3% on average."}, "notes": ["In a magnet one shift for all transitions is crude, and those within an ion's own shell, which colour many such crystals, are missing.", "HSE06 can open a false gap in a magnetic chalcogenide, pnictide or intermetallic compound of V, Cr, Fe, Co or Ni that is really a metal, or make a real gap far too wide: in one of our tests three times the measured one.", "The onsets share the error of HSE06's gap. In our tests on 44 magnetic insulators of 3d metals, HSE06 missed the measured gap, mostly an edge of absorption, by 0.7 eV on average, and was usually too wide.", "The remaining notes are on the crystal's structure and ground state.", "r²SCAN's large moments can open a gap in a chalcogenide or pnictide of Fe, Co or Ni that is really a metal, as FeSe is, though a real gap may also be over twice as wide.", "r²SCAN can choose the wrong magnetic order, or give one to a crystal that really has none."], "structure": {"cell": {"a": 6.045, "c": 6.404}, "sites": [["Ag", "2c", "1/3", "2/3", 0], ["Ni", "1b", 0, 0, 0.5], ["Ti", "2d", "1/3", "2/3", 0.5], ["S", "6k", 0.329, 0, 0.2867]], "relaxed_in": "r²SCAN", "starting_structure": "a calculated one from the Alexandria database"}, "values": {"refractive_index_at_long_wavelengths": 3.54, "electronic_permittivity": 12.5, "refractive_index_at_589_nm": 3.92, "refractive_index_at_589_nm_by_polarisation": {"across c": 3.59, "along c": 4.55}, "birefringence_at_long_wavelengths": 0.37, "birefringence_at_589_nm": 0.958, "abbe_number": null, "onset_of_direct_absorption_at_1_per_μm_eV": 1.53, "onset_above_band_gap_eV": 0.36, "onset_of_direct_absorption_at_10_per_μm_eV": 1.63, "direct_absorption_at_589_nm_per_μm": 30, "efficiency_of_an_ideal_solar_cell_0.5_μm_thick_by_direct_absorption_percent": 22.4}, "ground_state": {"method": "r²SCAN", "program": "dft", "energy_above_hull_meV_per_atom": 36, "magnetic_order": "antiferromagnetic"}, "notes_on_the_results": {"notes": ["Every transition is moved up by 0.75 eV, which makes the least direct gap 1.51 eV, as in HSE06. The band gap in HSE06 is 1.17 eV, and without phonons nothing is absorbed between the two.", "The transition across r²SCAN's least direct gap is forbidden or nearly so: its Kane energy 2|p|²/m is under 0.01 eV. The first transition at that point whose mean Kane energy is 1 eV or more lies 1.31 eV higher.", "Some polarisation reaches 1 per μm at 1.53 eV, and at 1.66 eV all of them do, a spread of 0.13 eV. By axis, it is first reached at 1.53 eV across c and 1.66 eV along c.", "Up to 9 eV, the mean ε₂, smoothed by 0.1 eV, has peaks of 15 at 1.8 eV, 15 at 2.4 eV and 11 at 4.4 eV.", "Light of 589 nm lies above the direct gap, so the index there is the real part of a complex one, which we haven't tested and which can change fast with the wavelength. The mean index doesn't rise from 656 nm to 486, where it is 3.62 and 3.28, so it has no Abbe number.", "Sunlight (AM1.5G) offers 41.3 mA/cm² above the band gap of 1.17 eV, of which a film 500 nm thick on a mirror, with no reflection at its front, absorbs 28.0 by direct transitions. With only the radiative loss of a perfect absorber with that gap, a film's efficiency would be 22.4%. With so indirect a gap a real film also absorbs with a phonon's help, as silicon does, and could be far more efficient."]}, "run_times": {"this_property": ["HSE06 single point with band energies (22 atoms, 32 k-points, bands at 4 k-points, spin-polarised): 2.0 min on 16 vCPUs (AMD EPYC).", "r²SCAN single point with independent-particle optics (22 atoms, 108 k-points, 226 bands, k·p interpolation between the k-points, spin-polarised): 71 s on 16 vCPUs (AMD EPYC).", "r²SCAN single point with independent-particle optics (22 atoms, 108 k-points, 1 k-point for the optics, 61 empty bands, spin-polarised): 25 s on 16 vCPUs (AMD EPYC).", "Together these used 58 vCPU-minutes."]}}